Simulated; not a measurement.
{"subject": "A step of wet etching: the Si–O bond of Si(OSiH₃)(OH)₂–OSiH₃, attacked in water by H₃O⁺ (hydrolysis), with 1 further water molecule", "context": "The cluster is a free molecule that stands for one site of SiO₂, with no lattice to hold it. The etchant is met in acid baths. Clusters and etchants are crossed systematically, so this needn't be a workable etch, and one step's rate isn't a film's etch rate.", "cluster_smiles": "O[Si:1](O)(O[SiH3])[O:2][SiH3]", "etchant_smiles": "[OH3+:3]", "numbered_atoms": "1 is the centre, 2 leaves it, and 3 or an atom like it attacks. Protons on N, O, S and halogens are free to move, so the names are of the starting forms.", "total_charge": 1, "method": {"search": "A learned potential (OrbMol-v2), with a correction for the solvent that we fitted to DFT, searched at random for the complexes, intermediates and saddles, with protons passing directly or by way of the other molecules. It kept only paths on which the named etchant breaks the named bond, though a water may bind the centre too, and which leave the cluster's other bonds whole. So an attack by another of the molecules, on another bond or on a capping group may be faster. Most of that search ran on a quicker network that we taught to copy the potential, which then refined the lowest. All structures are closed shells, so no path by way of radicals, or of the solid's own electrons and holes, was searched.", "structures_and_vibrations": "B3LYP-D4 in PySCF, in a C-PCM continuum of water with SMD's radii (but at least 2 Å for metals), then converged the lowest candidates, followed each saddle downhill to both its ends by relaxations in short steps, and gave the vibrations, by differences of its forces. Its basis is def2-SVP on H to F, and def2-TZVP on heavier atoms without the main groups' f functions, with diffuse functions on N, chalcogens and halogens. Every structure, vibration and energy here is from DFT or beyond. ", "energies": "Final energies are single points by PySCF, in the def2-TZVPD basis with density fitting, in SMD's continuum of water at 25 °C, with SMD18's radii for Br and I and at least 2 Å for each metal. Elements past Kr have def2's scalar-relativistic core potentials, and there is no other relativity, no spin–orbit coupling and no counterpoise correction. The second continuum is C-PCM, with 1.2 times the van der Waals radii (1.32 Å for H, and at least 2.4 Å for metals) and no surface tensions. The values in a vacuum are on the same structures. There most ions with two or more negative charges don't bind their last electrons, which only the basis holds in. CCSD(T) is a composite estimate of its basis limit in a vacuum, with ωB97M-V's solvation energy added: Hartree–Fock in quadruple zeta, MP2's correlation extrapolated from triple and quadruple zeta (both by PySCF), and Psi4's DLPNO-CCSD(T) less its local MP2 in triple zeta, with its normal cut-offs, but for a tight one on pairs and looser ones on triples. The bases are jun-cc-pV(n+d)Z for H, B to F and Al to Cl, cc-pwCVnZ for the d block, and aug-cc-pwCVnZ less its highest diffuse shell for the heavier p block, with core potentials from Cu on. The d block's outer cores and the heavier p block's d shells are correlated, and other cores are frozen. On 14 small reactions of ours, the local approximation was 0.014 eV (0.6% of their mean size) from canonical CCSD(T) on average, and at most 0.04 eV (3%), and bound every complex a little too weakly.", "charges_and_bond_orders": "Charges, Wiberg's bond orders (both in intrinsic atomic orbitals) and frontier levels are ωB97M-V's in SMD. Atoms are numbered by their lines in that point's own structure, and angles are in degrees.", "free_energies": "A free energy adds to each method's energy the zero-point and thermal terms of a rigid rotor and harmonic oscillator, with Grimme's free-rotor entropy for soft modes, at 1 mol/L. Each state is the lowest arrangement that was found for it, with no symmetry number or entropy of conformers, so values are for one bond. Changes of conformer and of hydrogen bonds, the moves of protons away from an intermediate's centre or within the reactants' and products' complexes, and a metal's uptake of water are all taken to be fast.", "barriers_and_rates": "The barrier is the largest rise in free energy along the path, from the separate reactants, their complex, or any intermediate that is reached before that rise's top. B3LYP-D4, with estimated thermal terms, judges which minima off the path are so reached. But where such a minimum seemed deep enough to raise the barrier, and its way in lay within about 30 kJ/mol of that top, ωB97M-V at 25 °C settles it for all methods. Every method's barrier is along the path that is lowest by ωB97M-V, which needn't be its own lowest. Rates are Eyring's, with no tunnelling or recrossing. The continuum is that of pure water at 25 °C at every temperature, which is a rough stand-in for a hot or concentrated bath, and its own entropy is counted in the energy. Bringing molecules together costs a gas's entropy here, so a barrier from the separate reactants probably grows too fast with temperature, by roughly 15 kJ/mol in 100 K, and these rates give no reliable activation energy."}, "known_errors": "These calculations missed their check against measurements, in every method. On 31 measured rates of molecules in water, ωB97M-V's barriers are 13 kJ/mol (17%) off on average, which is over a hundredfold in rate. It orders 49 of 53 clearly different pairs of molecules' rates rightly, but its differences are about as far off as the measured ones are large. Against 19 etch rates of Si, Ge and their compounds, each taken as one site's barrier, it's 27 kJ/mol (30%) off, and orders only 16 of 21 clear pairs rightly, so it doesn't predict selectivities. Its 22 activation energies are 30 kJ/mol (51%) too low on average. No molecule tested an oxidation, fluoride's attack on Si, or any bond of Si or Ge but Si–O, and nothing tested HfO₂, ZrO₂, a low-k film or any III–V compound but AlN. For Si–O bonds, ωB97M-V's barriers are 13 kJ/mol (19%) too high on average for four methylsiloxanes with H₃O⁺ and OH⁻, but 30 (30%) too low against six etch rates of silica. The continuum alone hydrates a small ion too weakly, so with few waters the separate reactants lie too high, by tens of kJ/mol where there are none, and the levels above them are too low. The barrier can still be much higher, with so little water to carry a proton or hydrate the group that leaves. Water's own path also runs in such a bath, so a barrier above water's doesn't mean that this etchant slows the step. In our own tests, three new searches in place of the one, with an earlier and less thorough way of following them up, moved 102 barriers by 4 kJ/mol (6%) on average, 13 of them by over 10, and by at most 26. Converging and vibrating the structures again in a triple-zeta basis on every atom moved 21 smaller cases' barriers by 1.2 kJ/mol (1.4%) on average, and by at most 4. The forces leave out the grid's response. Adding it, on a finer grid, moved 34 structures' free energies by 0.3 kJ/mol on average (0.4% of a typical barrier), and by at most 3.", "separate_reactants": {"about": "The zero of every level is the cluster alone at 1 mol/L, and the etchant together with its waters at 1 mol/L, each in the continuum.", "cluster": {"centre": "Si2", "centre's_charge": 1.96, "centre's_neighbours": [{"atoms": "Si2–O6", "group": "O(Si), which leaves", "length_ang": 1.619, "bond_order": 0.73, "charge": -1.02, "hydrogen_bonds_accepted": 0}, {"atoms": "Si2–O1", "group": "OH", "length_ang": 1.633, "bond_order": 0.76, "charge": -0.91, "hydrogen_bonds_accepted": 0, "angle_from_the_leaving_atom": 105}, {"atoms": "Si2–O3", "group": "OH", "length_ang": 1.636, "bond_order": 0.75, "charge": -0.91, "hydrogen_bonds_accepted": 0, "angle_from_the_leaving_atom": 112}, {"atoms": "Si2–O4", "group": "O(Si)", "length_ang": 1.619, "bond_order": 0.72, "charge": -1.02, "hydrogen_bonds_accepted": 0, "angle_from_the_leaving_atom": 111}], "highest_filled_eV": -11.099, "lowest_empty_eV": 0.637, "imaginary_modes_counted_as_real_per_cm": ["16i"]}, "etchant_with_its_waters": {"molecules": "H₃O⁺ + H₂O", "highest_filled_eV": -13.067}}, "mechanism": "associative: the centre takes a new group, and the bond breaks afterwards", "lowest_path_found": [{"point": "the reactants' complex", "molecules": "Si₃H₈O₄ + H₃O⁺ + H₂O", "free_energy_at_25_C_kJ_per_mol": {"ωB97M-V": 26.7, "PBE0-D3(BJ)": 20.9, "r²SCAN-D4": 23.8, "LC-ωPBE-D3(BJ)": 26.8, "CCSD(T)": 25.0, "ωB97M-V in C-PCM": 21.3}, "energy_without_thermal_terms_by_ωB97M-V_kJ_per_mol": -30.5, "centre": "Si2", "centre's_charge": 1.98, "centre's_neighbours": [{"atoms": "Si2–O6", "group": "O(Si), which leaves", "length_ang": 1.613, "bond_order": 0.75, "charge": -1.02, "hydrogen_bonds_accepted": 0}, {"atoms": "Si2–O1", "group": "OH", "length_ang": 1.636, "bond_order": 0.73, "charge": -0.88, "hydrogen_bonds_accepted": 1, "angle_from_the_leaving_atom": 110}, {"atoms": "Si2–O3", "group": "OH", "length_ang": 1.645, "bond_order": 0.71, "charge": -0.86, "hydrogen_bonds_accepted": 1, "angle_from_the_leaving_atom": 111}, {"atoms": "Si2–O4", "group": "O(Si)", "length_ang": 1.611, "bond_order": 0.75, "charge": -1.01, "hydrogen_bonds_accepted": 0, "angle_from_the_leaving_atom": 110}]}, {"point": "saddle 1", "what": "Between the two ends of its descents, Si2–O9 forms and H19 moves from O8 to O6.", "unstable_mode_per_cm": "380i", "that_mode_mostly_changes": ["O8–H19", "O6–H19"], "free_energy_at_25_C_kJ_per_mol": {"ωB97M-V": 75.7, "PBE0-D3(BJ)": 78.5, "r²SCAN-D4": 78.1, "LC-ωPBE-D3(BJ)": 76.9, "CCSD(T)": 80.0, "ωB97M-V in C-PCM": 71.8}, "energy_without_thermal_terms_by_ωB97M-V_kJ_per_mol": 16.0, "note": "By ωB97M-V, with the thermal terms, it lies under a neighbouring minimum, and so is no barrier from that side.", "centre": "Si2", "centre's_charge": 1.91, "centre's_neighbours": [{"atoms": "Si2–O6", "group": "OH(Si), which leaves", "length_ang": 1.764, "bond_order": 0.5, "charge": -0.89, "hydrogen_bonds_accepted": 0}, {"atoms": "Si2–O1", "group": "OH", "length_ang": 1.637, "bond_order": 0.75, "charge": -0.89, "hydrogen_bonds_accepted": 0, "angle_from_the_leaving_atom": 92}, {"atoms": "Si2–O3", "group": "OH", "length_ang": 1.636, "bond_order": 0.77, "charge": -0.9, "hydrogen_bonds_accepted": 0, "angle_from_the_leaving_atom": 94}, {"atoms": "Si2–O4", "group": "O(Si)", "length_ang": 1.625, "bond_order": 0.72, "charge": -1.02, "hydrogen_bonds_accepted": 0, "angle_from_the_leaving_atom": 99}, {"atoms": "Si2–O9", "group": "OH₂", "length_ang": 2.146, "bond_order": 0.27, "charge": -0.69, "hydrogen_bonds_accepted": 0, "angle_from_the_leaving_atom": 178}], "other_changing_bonds": [{"atoms": "O6–H19", "length_ang": 1.179, "bond_order": 0.44}, {"atoms": "O8–H19", "length_ang": 1.237, "bond_order": 0.39}]}, {"point": "intermediate 1", "what": "an adduct", "molecules": "Si₃H₁₁O₅⁺ + H₂O", "free_energy_at_25_C_kJ_per_mol": {"ωB97M-V": 75.8, "PBE0-D3(BJ)": 79.9, "r²SCAN-D4": 81.1, "LC-ωPBE-D3(BJ)": 76.7, "CCSD(T)": 77.5, "ωB97M-V in C-PCM": 66.7}, "energy_without_thermal_terms_by_ωB97M-V_kJ_per_mol": 11.7, "centre": "Si2", "centre's_charge": 1.91, "centre's_neighbours": [{"atoms": "Si2–O6", "group": "OH(Si), which leaves", "length_ang": 1.838, "bond_order": 0.45, "charge": -0.84, "hydrogen_bonds_accepted": 0}, {"atoms": "Si2–O1", "group": "OH", "length_ang": 1.641, "bond_order": 0.76, "charge": -0.9, "hydrogen_bonds_accepted": 0, "angle_from_the_leaving_atom": 94}, {"atoms": "Si2–O3", "group": "OH", "length_ang": 1.642, "bond_order": 0.76, "charge": -0.9, "hydrogen_bonds_accepted": 0, "angle_from_the_leaving_atom": 95}, {"atoms": "Si2–O4", "group": "O(Si)", "length_ang": 1.63, "bond_order": 0.7, "charge": -1.01, "hydrogen_bonds_accepted": 0, "angle_from_the_leaving_atom": 89}, {"atoms": "Si2–O9", "group": "OH₂", "length_ang": 1.949, "bond_order": 0.35, "charge": -0.66, "hydrogen_bonds_accepted": 0, "angle_from_the_leaving_atom": 179}]}, {"point": "saddle 2", "what": "Between the two ends of its descents, Si2–O6 breaks and H21 moves from O9 to O8.", "unstable_mode_per_cm": "139i", "that_mode_mostly_changes": ["Si2–O6"], "free_energy_at_25_C_kJ_per_mol": {"ωB97M-V": 78.8, "PBE0-D3(BJ)": 81.9, "r²SCAN-D4": 83.3, "LC-ωPBE-D3(BJ)": 80.3, "CCSD(T)": 83.4, "ωB97M-V in C-PCM": 72.8}, "energy_without_thermal_terms_by_ωB97M-V_kJ_per_mol": 18.8, "centre": "Si2", "centre's_charge": 1.93, "centre's_neighbours": [{"atoms": "Si2–O6", "group": "OH(Si), which leaves", "length_ang": 2.263, "bond_order": 0.21, "charge": -0.84, "hydrogen_bonds_accepted": 0}, {"atoms": "Si2–O1", "group": "OH", "length_ang": 1.627, "bond_order": 0.78, "charge": -0.9, "hydrogen_bonds_accepted": 0, "angle_from_the_leaving_atom": 85}, {"atoms": "Si2–O3", "group": "OH", "length_ang": 1.627, "bond_order": 0.78, "charge": -0.9, "hydrogen_bonds_accepted": 0, "angle_from_the_leaving_atom": 85}, {"atoms": "Si2–O4", "group": "O(Si)", "length_ang": 1.621, "bond_order": 0.71, "charge": -1.01, "hydrogen_bonds_accepted": 0, "angle_from_the_leaving_atom": 81}, {"atoms": "Si2–O9", "group": "OH₂", "length_ang": 1.756, "bond_order": 0.51, "charge": -0.71, "hydrogen_bonds_accepted": 0, "angle_from_the_leaving_atom": 177}], "other_changing_bonds": [{"atoms": "O8–H21", "length_ang": 1.375, "bond_order": 0.28}, {"atoms": "O9–H21", "length_ang": 1.083, "bond_order": 0.55}]}, {"point": "the products' complex", "molecules": "Si₂H₆O₄ + SiH₄O + H₃O⁺", "free_energy_at_25_C_kJ_per_mol": {"ωB97M-V": 51.9, "PBE0-D3(BJ)": 46.7, "r²SCAN-D4": 50.7, "LC-ωPBE-D3(BJ)": 53.3, "CCSD(T)": 51.2, "ωB97M-V in C-PCM": 49.6}, "energy_without_thermal_terms_by_ωB97M-V_kJ_per_mol": -10.4, "centre": "Si2", "centre's_charge": 1.98, "centre's_neighbours": [{"atoms": "Si2–O6", "group": "OH(Si), which leaves", "length_ang": 3.774, "bond_order": 0, "charge": -0.85, "hydrogen_bonds_accepted": 1}, {"atoms": "Si2–O1", "group": "OH", "length_ang": 1.641, "bond_order": 0.72, "charge": -0.88, "hydrogen_bonds_accepted": 1}, {"atoms": "Si2–O3", "group": "OH", "length_ang": 1.651, "bond_order": 0.7, "charge": -0.86, "hydrogen_bonds_accepted": 1}, {"atoms": "Si2–O4", "group": "O(Si)", "length_ang": 1.609, "bond_order": 0.75, "charge": -1.02, "hydrogen_bonds_accepted": 0}, {"atoms": "Si2–O9", "group": "OH", "length_ang": 1.624, "bond_order": 0.79, "charge": -0.9, "hydrogen_bonds_accepted": 0}], "imaginary_modes_counted_as_real_per_cm": ["11i"]}], "barrier": {"at_25_C_kJ_per_mol": {"ωB97M-V": 78.8, "PBE0-D3(BJ)": 81.9, "r²SCAN-D4": 83.3, "LC-ωPBE-D3(BJ)": 80.3, "CCSD(T)": 83.4, "ωB97M-V in C-PCM": 72.8}, "range_over_the_methods_kJ_per_mol": 10.6, "that_range_as_percent_of_ωB97M-V's_barrier": 13, "by_ωB97M-V_it_runs": "from the separate reactants to saddle 2", "its_parts_by_ωB97M-V_kJ_per_mol": {"energy_in_a_vacuum": -76.3, "the_continuum": 95.2, "zero_point_energy": 11.0, "thermal_enthalpy": -1.5, "minus_T_times_entropy": 50.5}, "the_same_rise_by_the_structures'_B3LYP-D4_kJ_per_mol": 89.1}, "rates": [{"celsius": 25, "barrier_by_ωB97M-V_kJ_per_mol": 78.8, "log10_of_the_rate_per_second_with_1_mol_per_L_of_etchant": {"ωB97M-V": -1.0, "PBE0-D3(BJ)": -1.6, "r²SCAN-D4": -1.8, "LC-ωPBE-D3(BJ)": -1.3, "CCSD(T)": -1.8, "ωB97M-V in C-PCM": 0.0}, "log10_of_the_dilute_rate_constant_from_the_separate_reactants_by_ωB97M-V_L_per_mol_s": -1.0}, {"celsius": 80, "barrier_by_ωB97M-V_kJ_per_mol": 88.1, "log10_of_the_rate_per_second_with_1_mol_per_L_of_etchant": {"ωB97M-V": -0.2, "PBE0-D3(BJ)": -0.6, "r²SCAN-D4": -0.8, "LC-ωPBE-D3(BJ)": -0.4, "CCSD(T)": -0.8, "ωB97M-V in C-PCM": 0.7}}, {"celsius": 160, "barrier_by_ωB97M-V_kJ_per_mol": 101.4, "log10_of_the_rate_per_second_with_1_mol_per_L_of_etchant": {"ωB97M-V": 0.7, "PBE0-D3(BJ)": 0.3, "r²SCAN-D4": 0.2, "LC-ωPBE-D3(BJ)": 0.5, "CCSD(T)": 0.2, "ωB97M-V in C-PCM": 1.4}}], "net_reaction": {"about": "That bond's reaction with the neutral reagent, between separate molecules in the continuum with no explicit water, each at 1 mol/L but for water, which is pure. Against eight measured equilibria, ωB97M-V's net reactions are 28 kJ/mol (109%) too favourable for the four in which HF replaces a borate's OH, and 6 (47%) off on average for the rest.", "smiles": "O + O[Si](O)(O[SiH3])O[SiH3] >> O[SiH3] + O[Si](O)(O)O[SiH3]", "free_energy_at_25_C_kJ_per_mol": {"ωB97M-V": 6.2, "PBE0-D3(BJ)": 7.0, "r²SCAN-D4": 5.2, "LC-ωPBE-D3(BJ)": 8.9, "CCSD(T)": 8.4, "ωB97M-V in C-PCM": 6.6}, "energy_without_thermal_terms_by_ωB97M-V_kJ_per_mol": 19.2}, "starts_in_the_search": 10540, "series": ["Si–OSiH₃, with OH or OSiH₃ on the centre, in which what changes is the number of OSiH₃ groups on the centre", "Si(OSiH₃)–OSiH₃, with OH or F on the centre, in which what changes is the number of F groups on the centre", "Si(OSiH₃)(OH)₂–OSiH₃ with each etchant"], "structures_ang": {"the separate cluster": ["O -2.441 0.734 0.450", "Si -0.810 0.674 0.385", "O -0.113 2.071 0.872", "O -0.294 0.429 -1.129", "Si 0.935 0.482 -2.228", "O -0.396 -0.566 1.340", "Si 0.429 -1.984 1.510", "H -2.897 1.464 0.005", "H -0.295 2.407 1.763", "H 0.892 1.777 -2.947", "H 2.237 0.339 -1.533", "H 0.745 -0.633 -3.183", "H 1.373 -1.848 2.644", "H 1.174 -2.278 0.263", "H -0.540 -3.069 1.789"], "the reactants' complex": ["O -0.225 0.894 -1.206", "Si 0.131 -0.201 -0.044", "O -1.097 0.015 1.029", "O 0.108 -1.713 -0.599", "Si 0.784 -3.122 -1.130", "O 1.562 0.129 0.623", "Si 3.026 -0.312 1.247", "O -2.208 2.787 -1.153", "O -2.815 1.985 1.085", "H 0.408 1.040 -1.927", "H -1.200 -0.611 1.764", "H 2.162 -2.860 -1.607", "H -0.048 -3.643 -2.237", "H 0.811 -4.092 -0.011", "H 4.086 0.411 0.510", "H 3.202 -1.775 1.090", "H 3.059 0.054 2.680", "H -2.897 2.616 -1.816", "H -2.615 2.407 0.098", "H -1.488 2.132 -1.327", "H -2.583 2.643 1.766", "H -2.163 1.217 1.165"], "saddle 1": ["O -1.774 0.590 1.074", "Si -0.167 0.540 0.768", "O 0.911 0.080 1.909", "O 0.398 1.330 -0.535", "Si 0.718 1.152 -2.145", "O -0.287 -1.077 0.074", "Si -1.699 -1.935 -0.334", "O 1.789 -2.271 -0.244", "O -0.018 2.480 1.674", "H -2.188 1.413 1.370", "H 1.333 0.776 2.433", "H -0.494 0.674 -2.851", "H 1.123 2.476 -2.666", "H 1.817 0.174 -2.330", "H -1.193 -3.148 -1.010", "H -2.510 -1.116 -1.254", "H -2.441 -2.288 0.891", "H 2.332 -1.820 -0.917", "H 0.734 -1.648 -0.070", "H 2.317 -2.272 0.575", "H -0.219 3.224 1.081", "H -0.482 2.664 2.508"], "intermediate 1": ["O -1.533 -1.029 0.789", "Si -0.071 -0.763 0.091", "O 1.303 -1.366 0.757", "O 0.004 -0.102 -1.397", "Si -0.127 -0.419 -3.014", "O 0.133 0.911 0.822", "Si 0.351 2.360 -0.061", "O 0.077 1.087 3.310", "O -0.307 -2.533 -0.690", "H -1.959 -0.280 1.232", "H 1.901 -0.735 1.184", "H 0.052 0.873 -3.714", "H 0.927 -1.372 -3.431", "H -1.464 -0.980 -3.316", "H 0.487 3.386 0.993", "H -0.841 2.610 -0.891", "H 1.583 2.257 -0.863", "H 0.786 0.563 3.718", "H 0.109 0.979 1.878", "H -0.750 0.727 3.673", "H 0.445 -3.150 -0.636", "H -1.107 -3.025 -0.433"], "saddle 2": ["O 0.215 0.373 -1.963", "Si -0.240 0.835 -0.470", "O -1.256 2.080 -0.216", "O -0.111 -0.270 0.709", "Si 0.835 -0.870 1.927", "O -2.120 -0.354 -0.884", "Si -2.598 -1.690 0.034", "O 3.489 0.992 -0.628", "O 1.205 1.801 -0.217", "H -0.298 -0.327 -2.392", "H -2.203 1.886 -0.155", "H 2.205 -1.111 1.414", "H 0.220 -2.137 2.375", "H 0.881 0.104 3.042", "H -3.872 -2.163 -0.552", "H -1.561 -2.738 -0.063", "H -2.794 -1.268 1.435", "H 3.671 0.890 -1.578", "H 3.597 0.105 -0.244", "H -2.685 -0.080 -1.626", "H 2.208 1.442 -0.411", "H 1.213 2.499 0.460"], "the products' complex": ["O 1.250 -0.389 -1.077", "Si 0.421 0.894 -1.676", "O 0.677 2.013 -0.489", "O -1.146 0.580 -1.863", "Si -2.544 -0.067 -1.257", "O 0.885 -1.054 1.523", "Si -0.087 -2.296 2.086", "O 1.030 1.405 2.009", "O 0.944 1.388 -3.132", "H 1.419 -1.157 -1.647", "H 0.314 2.907 -0.598", "H -2.464 -1.543 -1.327", "H -2.717 0.365 0.149", "H -3.661 0.428 -2.090", "H -0.141 -2.117 3.552", "H -1.441 -2.196 1.493", "H 0.520 -3.600 1.731", "H 0.981 0.365 1.942", "H 0.929 1.730 1.049", "H 1.918 1.655 2.325", "H 1.872 1.645 -3.247", "H 1.041 -0.955 0.548"]}, "run_times": ["search by a learned potential (OrbMol-v2) plus a model of solvation, 3 runs (12 to 22 atoms): 74 to 1,129 s each on 16 vCPUs (AMD EPYC, Intel Xeon).", "convergence of saddles, with the descents to their ends, by B3LYP-D4 in C-PCM water, in PySCF, 2 runs (22 atoms): 539 to 556 s each on 8 vCPUs (Intel Xeon).", "relaxation of the lowest candidates by B3LYP-D4 in C-PCM water, in PySCF, 3 runs (22 atoms): 404 to 490 s each on 8 vCPUs (AMD EPYC, Intel Xeon).", "vibrations by B3LYP-D4 in C-PCM water, in PySCF, 6 runs (15 to 22 atoms): 145 to 475 s each on 16 vCPUs (AMD EPYC, Intel Xeon).", "relaxation of the lowest candidates by B3LYP-D4 in C-PCM water, in PySCF, 5 runs (3 to 15 atoms): 15 to 315 s each on 4 vCPUs (AMD EPYC, Intel Xeon).", "search by a learned potential (OrbMol-v2) plus a model of solvation, 3 runs (3 to 7 atoms): 10 to 29 s each on 4 vCPUs (AMD EPYC).", "vibrations by B3LYP-D4 in C-PCM water, in PySCF, 4 runs (3 to 12 atoms): 7 to 177 s each on 4 vCPUs (AMD EPYC).", "def2-TZVPD single points in PySCF, in four functionals in SMD water, and in ωB97M-V also in C-PCM and a vacuum, 10 runs (3 to 22 atoms): 18 to 615 s each on 4 vCPUs (AMD EPYC)."]}